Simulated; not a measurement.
{"formula": "HoCo4B", "space_group": "P6/mmm", "property": "magnetic ground state among collinear orders", "method": {"name": "r²SCAN", "program": "our DFT code", "known_error": "On metals of V to Ni other than oxides and halides in our tests, it told rightly whether a magnet has a net moment or is an antiferromagnet in 82 of 96, made strong magnets' net moments 14% too large on average, and gave moments to 13 of 22 that have no magnetic order. Its competing phases and elements may have used one too. Put on one zero, their energies agreed within 0.13 meV per atom in nine of ten, but about one magnetic run in fifty ended in another state."}, "notes": ["The moments are spins alone, and a site's is that within a sphere whose radius is about 0.4 of its atom's shortest bond.", "A label such as Ho1 counts that element's sites, in the structure's order.", "Moments that are too large can reverse the polarisation's sign, as they do in iron.", "Ho is calculated as trivalent, with its 4f electrons held in the core, so their moment and levels are left out. Its PAW file is pslibrary's, regenerated with an added f projector that was set by agreement with VASP.", "r²SCAN puts the magnetic metals Cr, Fe and Co too low in energy beside many of their compounds, so one that has been made can seem unstable, most of all where that element is among its competing phases.", "In our tests r²SCAN made most magnetic metals' net moments too large, a few by over half. A weak moment can be several times too large, and even a large one may not be real."], "caution": "Some of these results are doubtful; see the notes after them.", "structure": {"cell": {"a": 4.993, "c": 6.752}, "sites": [["Ho", "1a", 0, 0, 0], ["Ho", "1b", 0, 0, 0.5], ["Co", "2c", "1/3", "2/3", 0], ["Co", "6i", 0.5, 0, 0.2858], ["B", "2d", "1/3", "2/3", 0.5]], "relaxed_in": "r²SCAN", "starting_structure": "a calculated one from the Materials Project"}, "values": {"magnetic_order_without_4f_moments": "ferromagnetic", "kind_of_order_is_decided_in_this_method": false, "net_moment_without_4f_moments_μB_per_formula_unit": 4.48, "magnetisation_without_4f_moments_T": 0.72, "site_moments_without_4f_moments_μB": {"Ho1": -0.17, "Ho2": -0.18, "Co1": 1.91, "Co2": [1.31, 1.04], "B": -0.08}, "spin_polarisation_at_fermi_level_percent_without_4f_moments": -29, "list_of_orders": [{"order": "parallel spins with another filling of the orbitals", "energy_meV_per_magnetic_atom": -6.3}, {"order": "spins opposed in none of the Co1–Co2 pairs at 2.41 Å, none of the Co2–Co2 pairs at 2.49 Å and half at 2.91 Å", "energy_meV_per_magnetic_atom": -0.1}, {"order": "parallel spins", "energy_meV_per_magnetic_atom": 0}]}, "ground_state": {"method": "r²SCAN", "program": "our DFT code", "energy_above_hull_meV_per_atom": 47}, "notes_on_the_results": {"notes": ["By their coarse meshes of k-points, the list's energies can be several meV off.", "The polarisation is averaged over about 0.1 eV, and is negative since it favours the minority spin.", "The magnetic order is undecided, since no other order was obtained on this structure. The values are for the one that reached it.", "This is the lowest state found from 27 collinear starts. The list's distances and energies, per Co, are from rougher runs with fewer k-points, on the structure to which parallel spins first relaxed. The lowest of them is this state. The list leaves out further states, from +3.6 up.", "Parallel spins gain 10.6 meV per Co by a distortion that changes the crystal's symmetry, to which an opposed start led. No other order was obtained there, so none is compared with it.", "A distortion to a lower symmetry strains the crystal by up to 1.3% and shifts atoms by up to 0.03 Å, which is averaged out in the structure that is given."]}}